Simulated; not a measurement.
{"formula": "Sc2CuAl", "space_group": "P4/mmm", "property": "optical response and colour of a metal", "method": {"name": "r²SCAN", "program": "dft", "known_error": "In our tests on 21 metals, its reflectance near 633 nm missed the measured one by 4 percentage points in the median, but by 19 to 28 in copper, TiN and AuAl₂, and in an earlier test by 38 in VN."}, "notes": ["The spectrum is that of independent particles, without local fields or spin–orbit coupling. The free electrons' damping isn't calculated, but taken as 0.1 eV. The transitions between bands are smeared by 0.1 eV, and their lifetimes, which would smooth peaks and dips, are left out.", "A reflectance is a flat surface's at normal incidence, and the colour is that of its mirror reflection in daylight. They and ε are means over polarisations. The film is free-standing and has that mean ε, and the sunlight is AM1.5G. The sphere is far smaller than the wavelength, and a value for a range is a mean over photon energy.", "r²SCAN puts the filled d bands of Cu too high, so any transitions from them begin too low, in a true metal by some tenths of an eV.", "The lowest plasmon is taken as the first energy at which ε₁ rises through zero with an ε₂ under 2, or under 5 if that zero is sharp. The strongest peak of energy loss can lie far higher. Over 8 eV ε₁ often grazes zero, so the plasmon can be many eV wide, and another zero could have counted. Its energy hasn't been tested against measurement."], "caution": "The crystal's structure or ground state is in some doubt; see the notes after the results.", "structure": {"cell": {"a": 3.247, "c": 6.915}, "sites": [["Sc", "2g", 0, 0, 0.2313], ["Cu", "1c", 0.5, 0.5, 0], ["Al", "1d", 0.5, 0.5, 0.5]], "relaxed_in": "r²SCAN", "starting_structure": "a calculated one from the Alexandria database"}, "values": {"unscreened_plasma_energy_of_free_electrons_eV": 4.1, "polarisation_of_plasmon_and_onset": "none, as they are those of the mean ε", "lowest_plasmon_eV": 13.8, "interband_onset_eV": null, "reflectance_percent": {"450 nm": 50, "550 nm": 53, "633 nm": 55, "650 nm": 55}, "permittivity_at_633_nm": {"ε1": -1.0, "ε2": 21}, "interband_ε2": {"0.5 eV": 28, "0.75 eV": 24, "1 eV": 19, "1.25 eV": 20, "1.5 eV": 21, "2 eV": 20, "3 eV": 9.7, "5 eV": 9.6}, "plasmonic_quality_−ε1/ε2_at_633_nm": 0.05, "colour_CIELAB": {"L*": 78, "a*": 1, "b*": 3, "C*": 3}, "sunlight_absorbed_by_an_opaque_piece_percent": 46, "daylight_through_a_10_nm_film_percent": 27, "width_of_hyperbolic_range_eV": 0.0, "absorption_of_a_small_sphere_in_water_um2_per_um3": {"400 to 700 nm": 19, "700 to 1350 nm": 6.1}, "mean_interband_ε2_from_800_to_2500_nm": 22}, "ground_state": {"method": "r²SCAN", "program": "dft", "energy_above_hull_meV_per_atom": 13, "magnetic_order": "none"}, "notes_on_the_results": {"notes": ["The mean ε₁ first rises through zero at 1.02 eV, but with an ε₂ of 21 that is too damped to count as a plasmon. The lowest zero that is sharp, or has little loss, is the plasmon at 13.80 eV.", "Up to 8 eV, the mean ε₂ of the transitions between bands has a local peak of 10 at 4.8 eV. It is already over 1 at 0.3 eV, the lowest energy that is looked at, so no onset is given. A clear window, in which it stays under 1 just above the plasmon, is looked for only where the plasmon lies under 5 eV.", "At 633 nm, by axis, ε is 0.51 + 19i across c and −4.2 + 24i along c. Depending on the polarisation, it reflects 53% across c and 60% along c, a contrast of 7 points.", "The absorption of a small sphere of it in water has no strong, clear peak between 0.5 and 5 eV, but rises to 52 μm² per μm³ by 5 eV. The sphere's plasmon needs ε₁ near −3.5 and a small ε₂.", "From 1.58 eV to 2.41 eV, ε₁ is negative for one polarisation and positive for another, and that is the widest of several such stretches. But to count as hyperbolic it has to be larger in size than ε₂ in both, and no such range is 0.05 eV wide. Within that stretch it comes nearest at 1.88 eV, where ε is 1.0 + 20i across c and −1.3 + 24i along c.", "The remaining notes are on the crystal's structure and ground state.", "Learned potentials relaxed some other structures of this formula and put them higher, and DFT didn't calculate them, so one may still be lower."]}, "run_times": {"this_property": ["r²SCAN single point with independent-particle optics (4 atoms, 784 k-points, 33 empty bands, k·p interpolation between the k-points): 6.2 min on 4 vCPUs (AMD EPYC)."]}}